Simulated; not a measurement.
{"formula": "Na3NbO4", "space_group": "C2/m", "property": "effective masses", "method": {"name": "r²SCAN without spin–orbit coupling or phonons, as the bare bands' conductivity masses, averaged over each edge's carriers at 300 K", "program": "The DFT code and BoltzTraP2 26.3.1"}, "notes": ["A carrier's mass is the harmonic mean over directions.", "The distance to the next band is the least at one k-point, among the states within 0.1 eV of the edge.", "Coordinates of k are in the reciprocal axes of the conventional cell.", "The remaining notes are on the crystal's structure and ground state.", "In a wide-gap oxide of Ti, V, Nb, Ta, Mo or W, the gap in r²SCAN is typically 0 to 15% below the measured edge of absorption, by our tests."], "caution": "Some of these results are doubtful; see the notes after them.", "structure": {"cell": {"a": 11.077, "b": 12.959, "c": 5.717, "beta": 109.3}, "sites": [["Na", "2a", 0, 0, 0], ["Na", "2b", 0, 0.5, 0], ["Na", "4f", 0.25, 0.25, 0.5], ["Na", "4g", 0, 0.2408, 0], ["Na", "4h", 0, 0.124, 0.5], ["Na", "8j", 0.2456, 0.3734, 0.0203], ["Nb", "4h", 0, 0.3662, 0.5], ["Nb", "4i", 0.2388, 0, 0.47], ["O", "4i", 0.1546, 0, 0.7074], ["O", "4i", 0.3872, 0, 0.3016], ["O", "8j", 0.1042, 0.271, 0.7258], ["O", "8j", 0.1202, 0.3881, 0.3092], ["O", "8j", 0.1455, 0.1082, 0.2682]], "relaxed_in": "r²SCAN", "starting_structure": "a measured one from the Crystallography Open Database"}, "values": {"electron_mass_mₑ": 3.4, "electron_masses_by_direction_mₑ": {"at 10° from the normal to the bc plane": 1.9, "along b": 3.7, "at 10° from c": 13}, "electron_density_of_states_mass_mₑ": 5.1, "effective_density_of_conduction_states_at_300_K_per_cm3": 2.9e+20, "conduction_bottom_at": "near k = (0.8, 0, −0.33)", "distance_to_the_next_conduction_band_eV": 0.02, "hole_mass_mₑ": 13, "hole_masses_by_direction_mₑ": {"at 18° from c": 8.1, "at 18° from the normal to the bc plane": 17, "along b": 23}, "hole_density_of_states_mass_mₑ": 13, "effective_density_of_valence_states_at_300_K_per_cm3": 1.2e+21, "valence_top_at": "zone-boundary point k = (0, 1, 0)", "distance_to_the_next_valence_band_eV": 0.0}, "ground_state": {"method": "r²SCAN", "program": "dft", "energy_above_hull_meV_per_atom": 0, "magnetic_order": "none"}, "notes_on_the_results": {"on_the_method": {"known_error": "We have no test on bands as narrow as its electrons' and holes', whose masses depend strongly on the functional, and whose real carriers often hop as small polarons."}}, "run_times": {"this_property": ["r²SCAN single point with band energies, 5 runs (32 atoms, 32 k-points): from 15 s (bands at 47 k-points) to 52 s (bands at 320 k-points) on 16 vCPUs (AMD EPYC), summing to 2.7 min.", "r²SCAN single point with band energies (32 atoms, 32 k-points, bands at 1 k-point): 17 s on 4 vCPUs (AMD EPYC).", "BoltzTraP2, band interpolation and Boltzmann transport (32 atoms, 17 bands, 399 irreducible k-points): 8 s on 4 vCPUs (AMD EPYC).", "Together these used 45 vCPU-minutes."]}}